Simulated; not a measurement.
{"formula": "CuAgSb", "space_group": "I4/mmm", "property": "orbital make-up of the electronic states", "method": {"name": "r²SCAN, with Löwdin's projections of the states", "program": "our DFT code", "known_error": "In our tests on 61 crystals, our DFT code and VASP agreed within 0.05 eV on a centre and 1 point on a share nine times in ten, but another choice of orbitals often changes a share by 10 to 60% of itself, and typically moves a centre by 0.1 eV, or by 0.3 for an early metal's d and 0.7 for a metal's p."}, "notes": ["Our DFT code projects the states on free atoms' orbitals, made orthogonal by Löwdin's method, and our own script averages over energy, so counts and shares are approximate.", "A shell's centre is the mean energy of the middle 80% of its filled states, over all its element's atoms, and its marks are the means around their 10% and 90% points. Its count includes its share of the bonds, so a formally empty shell has one too.", "Energies are from the Fermi level, and states are counted down to −12 eV, or −17 for Sb 5s and Sb 5p. A shell may have gaps between its marks, so its centre is a mean and needn't be a level. Weight in a distant band can pull a mark far out, and the centre too.", "Densities of states are of both spins, and are converged to about 5%, except beside narrow peaks and in dips. Those at the Fermi level are averaged over about 0.1 eV, so beside a steep edge they take in its tail.", "The rest of the states lies in shells that aren't named, such as most elements' outer s, or in no orbital, as between the atoms. Most metals' empty p shells aren't projected on, so their neighbours' counts and shares take in part of that weight.", "These states are calculated without spin–orbit coupling, which would split Sb 5p."], "values": {"filled_shells": {"Cu 3d": {"electrons_per_atom": 9.8, "centre_eV": -3.29, "lower_mark_eV": -4.7, "upper_mark_eV": -2.4}, "Ag 4d": {"electrons_per_atom": 9.8, "centre_eV": -5.11, "lower_mark_eV": -6.0, "upper_mark_eV": -3.4}, "Sb 5s": {"electrons_per_atom": 1.8, "centre_eV": -9.5, "lower_mark_eV": -11.3, "upper_mark_eV": -3.2}, "Sb 5p": {"electrons_per_atom": 3.8, "centre_eV": -3.41, "lower_mark_eV": -6.3, "upper_mark_eV": -0.6}}, "states_at_the_fermi_level_per_eV_per_atom": 0.36, "mean_states_per_eV_per_atom_in_ranges_from_the_fermi_level": {"−1.5 to 0 eV": 0.35, "−0.3 to 0 eV": 0.34, "0 to 0.3 eV": 0.37, "0 to 1.5 eV": 0.28}, "shares_at_the_fermi_level_percent": {"Sb 5p": 59, "Cu 3d": 11, "Ag 4d": 6, "Sb 5s": 4, "the rest": 20}, "states_at_the_fermi_level_per_eV_per_atom_of_its_element": {"Cu 3d": 0.12, "Ag 4d": 0.063, "Sb 5s": 0.041, "Sb 5p": 0.65}}, "structure": {"cell": {"a": 4.236, "c": 12.622}, "sites": [["Cu", "4c", 0, 0.5, 0], ["Ag", "4e", 0, 0, 0.1336], ["Sb", "4e", 0, 0, 0.3616]], "relaxed_in": "r²SCAN", "starting_structure": "a calculated one from the Alexandria database"}, "ground_state": {"method": "r²SCAN", "program": "our DFT code", "energy_above_hull_meV_per_atom": 74, "magnetic_order": "none"}, "notes_on_the_results": {"notes": ["Within 1.5 eV of the Fermi level the density of states, per eV and atom and averaged over about 0.1 eV, is highest (0.46) at the lower end of that range. Within 1.5 eV of the Fermi level it is lowest (0.22) at +1.15 eV."]}, "run_times": {"this_property": ["Our DFT code, r²SCAN single point with density of states (6 atoms, 9×9×9 k-mesh, 16×16×16 k-mesh for the density of states): 19 s on 16 vCPUs (Intel Xeon)."]}}